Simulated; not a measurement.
{"formula": "HfTiCN", "space_group": "R3m", "property": "electric field gradients and quadrupole couplings", "method": {"name": "r²SCAN", "program": "dft", "known_error": "In our tests on 74 crystals, 83 quadrupole couplings of various elements lay typically 10% from the measured ones, and within 25% four times in five, though small ones can be far off."}, "notes": ["The gradients are for atoms at rest. Vzz is the tensor's principal value of largest size. A coupling is the size of eQVzz/h, for the isotope's tabulated quadrupole moment Q (Stone, IAEA, INDC(NDS)-0833, 2021).", "Spin–orbit coupling is left out, which can move the gradients at and beside Hf. In our tests it moved some heavy elements' by next to nothing, and Bi's in Bi₂Se₃ by over half."], "caution": "Some of these results are doubtful; see the notes after them.", "structure": {"cell": {"a": 3.146, "c": 15.363}, "sites": [["Hf", "3a", 0, 0, 0], ["Ti", "3a", 0, 0, 0.4978], ["C", "3a", 0, 0, 0.7535], ["N", "3a", 0, 0, 0.2466]], "relaxed_in": "r²SCAN", "starting_structure": "a calculated one from the Materials Project"}, "values": {"sites": {"Hf": {"Vzz_1e21_V_per_m2": 1.43, "asymmetry": 0.0, "isotope": "177Hf", "quadrupole_coupling_size_MHz": 117, "highest_NQR_line_MHz": 25.0}, "Ti": {"Vzz_1e21_V_per_m2": -0.07, "asymmetry": 0.0, "isotope": "49Ti", "quadrupole_coupling_size_MHz": 0.402, "highest_NQR_line_MHz": 0.086}, "C": {"Vzz_1e21_V_per_m2": 0.07, "asymmetry": 0.0}, "N": {"Vzz_1e21_V_per_m2": -0.3, "asymmetry": 0.0, "Vzz_axis": "along c", "isotope": "14N", "quadrupole_coupling_size_MHz": 0.146, "highest_NQR_line_MHz": 0.11}}}, "ground_state": {"method": "r²SCAN", "program": "dft", "energy_above_hull_meV_per_atom": 53, "magnetic_order": "none"}, "notes_on_the_results": {"notes": ["By Löwdin's projections, N's p orbital along the axis of Vzz holds 1.43 electrons, and the two across it 1.43 each on average. These counts move charge from anions to cations, so they compare only between sites with like neighbours, and to about 0.03 electron. In our tests an imbalance of under 0.2 electron followed the gradient poorly.", "At Hf, Ti and C, a coarser mesh of k-points may change the gradient by up to a quarter, or by 0.04 × 10²¹ V/m² where it is small."]}, "run_times": {"this_property": ["r²SCAN single point with electric field gradients (4 atoms, 23,328 k-points): 23 s on 16 vCPUs (AMD EPYC).", "r²SCAN single point with electric field gradients (4 atoms, 8,788 k-points): 37 s on 4 vCPUs (AMD EPYC).", "r²SCAN single point (4 atoms, 5,324 k-points): 24 s on 4 vCPUs (AMD EPYC).", "Together these used 10 vCPU-minutes."]}}